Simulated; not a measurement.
{"formula": "Hf3Co2", "space_group": "Immm", "property": "magnetic ground state among collinear orders", "method": {"name": "r²SCAN", "program": "dft", "known_error": "On metals of V to Ni other than oxides and halides in our tests, it told rightly whether a magnet has a net moment or is an antiferromagnet in 82 of 96, made strong magnets' net moments 14% too large on average, and gave moments to 13 of 22 that have no magnetic order. Its competing phases and elements may have used any of our builds. Put on one zero, their energies agreed within 0.13 meV per atom in nine of ten, but about one magnetic run in fifty ended in another state."}, "notes": ["The values leave out spin–orbit coupling.", "r²SCAN puts the magnetic metals Cr, Fe and Co too low in energy beside many of their compounds, so one that has been made can seem unstable, most of all where that element is among its competing phases."], "structure": {"cell": {"a": 4.01, "b": 5.384, "c": 7.865}, "sites": [["Hf", "2a", 0, 0, 0], ["Hf", "4j", 0.5, 0, 0.2986], ["Co", "4h", 0, 0.2216, 0.5]], "relaxed_in": "r²SCAN", "starting_structure": "a calculated one from the Alexandria database"}, "values": {"magnetic_order": "none", "kind_of_order_is_decided_in_this_method": true, "net_moment_μB_per_formula_unit": 0.0}, "ground_state": {"method": "r²SCAN", "program": "dft", "energy_above_hull_meV_per_atom": 171}, "notes_on_the_results": {"notes": ["No lower state came from starting with parallel or opposed spins."]}}